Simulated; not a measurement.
{"formula": "Na2DyWO4(PO4)", "space_group": "Ibca", "property": "phonon spectrum", "method": {"name": "harmonic phonons by finite displacements in r²SCAN", "program": "Our DFT code for the forces and phonopy 4.13 for the interpolation, with our own scripts for the force constants and sums", "known_error": "In our tests of r²SCAN, 11 of 136 crystals with a measured structure had an imaginary mode, and in 7 crystals whose lowest mode was at 20i to 73i cm⁻¹, VASP's lay within 9 cm⁻¹ of it."}, "notes": ["The LO–TO splitting is from Born charges and ε∞ found by perturbation theory in our DFT code with r²SCAN.", "The zone's boundary is listed only where a wave doubles the cell.", "A negative frequency is an imaginary one.", "Wavevectors q are in the reciprocal axes of the conventional cell.", "Our tests of these vibrations against measurement had no crystal with a partly filled 4f shell in the core.", "The values leave out spin–orbit coupling.", "The remaining notes are on the crystal's structure and ground state.", "Dy is calculated as trivalent, with its 4f electrons held in the core, so their moment and levels are left out. Its PAW file is pslibrary's, regenerated with an added f projector that was set by agreement with VASP.", "The gap in r²SCAN is usually too narrow, but the 4f levels that are left out, above all Pr's and Tb's, can really lie inside a wide gap, and make the real one narrower still.", "The ground state's values with spin–orbit coupling are our DFT code's without it, plus the changes that VASP finds in r²SCAN, since our DFT code can't add it with our PAW files that hold 4f electrons in the core."], "caution": "Some of these results are doubtful; see the notes after them.", "values": {"has_imaginary_modes": null, "highest_frequency_cm-1": 1153, "optical_frequencies_at_gamma_cm-1": [27, 33, 37, 40, 44, 51, 52, 60, 62, 62, 66, 70, 73, 73, 77, 82, 83, 93, 94, 96, 96, 97, 98, 100, 100, 103, 107, 107, 113, 119, 120, 129, 132, 134, 136, 139, 143, 144, 150, 155, 161, 162, 165, 167, 167, 168, 171, 174, 175, 182, 184, 185, 188, 197, 198, 201, 203, 212, 212, 212, 213, 220, 228, 229, 232, 235, 235, 235, 236, 237, 243, 243, 255, 262, 270, 272, 273, 304, 304, 305, 308, 310, 320, 322, 323, 324, 327, 328, 328, 332, 335, 343, 345, 349, 355, 364, 365, 370, 378, 379, 380, 382, 391, 407, 416, 472, 479, 493, 516, 525, 533, 543, 547, 561, 568, 589, 600, 611, 625, 628, 644, 802, 803, 835, 837, 838, 838, 849, 865, 869, 876, 886, 914, 959, 961, 963, 963, 969, 974, 975, 977, 980, 992, 1017, 1029, 1052, 1054, 1066, 1081, 1081, 1083, 1085, 1146], "frequencies_at_zone_boundary_cm-1": {"q = (0, 0, 1)": [-8, -8, 21, 35, 38, 42, 45, 48, 54, 55, 56, 60, 71, 72, 78, 80, 80, 83, 88, 89, 89, 90, 95, 97, 101, 103, 105, 108, 108, 108, 115, 116, 119, 120, 120, 123, 124, 127, 133, 138, 140, 145, 146, 150, 156, 157, 159, 163, 164, 164, 169, 177, 178, 190, 194, 194, 200, 200, 203, 209, 210, 212, 216, 223, 224, 228, 229, 230, 238, 238, 241, 241, 242, 247, 250, 252, 259, 271, 274, 289, 303, 304, 310, 311, 317, 321, 322, 322, 322, 325, 327, 330, 336, 339, 343, 343, 344, 361, 365, 365, 370, 372, 373, 377, 387, 394, 406, 415, 471, 480, 494, 517, 525, 535, 543, 544, 562, 574, 589, 599, 611, 625, 631, 644, 802, 804, 835, 836, 849, 851, 853, 865, 876, 879, 908, 919, 960, 961, 962, 962, 969, 974, 975, 977, 980, 992, 1018, 1029, 1052, 1053, 1069, 1076, 1081, 1085, 1106, 1153], "q = (1/2, 1/2, 0)": [10, 10, 32, 32, 52, 52, 54, 54, 60, 60, 68, 68, 74, 74, 79, 79, 79, 79, 84, 84, 92, 92, 99, 99, 102, 102, 104, 104, 118, 118, 122, 122, 128, 128, 136, 136, 141, 141, 141, 141, 147, 147, 153, 153, 157, 157, 164, 164, 170, 170, 176, 176, 184, 184, 192, 192, 199, 199, 206, 206, 210, 210, 216, 216, 222, 222, 229, 229, 234, 234, 240, 240, 246, 246, 249, 249, 267, 267, 270, 270, 310, 310, 312, 312, 315, 315, 316, 316, 331, 331, 332, 332, 334, 334, 336, 336, 361, 361, 369, 369, 373, 373, 375, 375, 393, 393, 393, 393, 489, 489, 490, 490, 542, 542, 543, 543, 578, 578, 578, 578, 628, 628, 628, 628, 817, 817, 832, 832, 846, 846, 856, 856, 884, 884, 886, 886, 961, 961, 962, 962, 971, 971, 971, 971, 1027, 1027, 1028, 1028, 1064, 1064, 1068, 1068, 1099, 1099, 1101, 1101], "q = (1/2, 0, 1/2)": [23, 23, 26, 26, 33, 33, 60, 60, 60, 60, 69, 69, 74, 74, 78, 78, 79, 79, 82, 82, 85, 85, 93, 93, 107, 107, 114, 114, 118, 118, 121, 121, 129, 129, 136, 136, 138, 138, 141, 141, 146, 146, 152, 152, 157, 157, 164, 164, 170, 170, 182, 182, 188, 188, 191, 191, 199, 199, 204, 204, 213, 213, 216, 216, 222, 222, 229, 229, 236, 236, 240, 240, 243, 243, 252, 252, 260, 260, 271, 271, 308, 308, 311, 311, 314, 314, 318, 318, 328, 328, 332, 332, 335, 335, 338, 338, 362, 362, 367, 367, 374, 374, 376, 376, 391, 391, 395, 395, 481, 481, 500, 500, 542, 542, 543, 543, 577, 577, 579, 579, 620, 620, 635, 635, 822, 822, 824, 824, 854, 854, 857, 857, 868, 868, 895, 895, 961, 961, 962, 962, 970, 970, 971, 971, 1016, 1016, 1054, 1054, 1065, 1065, 1068, 1068, 1076, 1076, 1111, 1111], "q = (0, 1/2, 1/2)": [23, 23, 36, 36, 46, 46, 49, 49, 56, 56, 62, 62, 66, 66, 73, 73, 81, 81, 86, 86, 93, 93, 96, 96, 99, 99, 102, 102, 108, 108, 113, 113, 115, 115, 124, 124, 131, 131, 140, 140, 148, 148, 149, 149, 156, 156, 165, 165, 167, 167, 173, 173, 182, 182, 188, 188, 199, 199, 207, 207, 211, 211, 221, 221, 225, 225, 227, 227, 233, 233, 236, 236, 246, 246, 261, 261, 269, 269, 283, 283, 304, 304, 312, 312, 317, 317, 321, 321, 324, 324, 328, 328, 339, 339, 342, 342, 352, 352, 366, 366, 373, 373, 382, 382, 386, 386, 412, 412, 474, 474, 504, 504, 529, 529, 545, 545, 566, 566, 595, 595, 623, 623, 636, 636, 803, 803, 836, 836, 844, 844, 861, 861, 876, 876, 908, 908, 961, 961, 962, 962, 971, 971, 976, 976, 985, 985, 1024, 1024, 1053, 1053, 1071, 1071, 1088, 1088, 1136, 1136]}, "dispersion_cm-1": {"(ζ, 0, 0)": {"ζ = 0": [0, 0, 0, 27, 33, 37, 44, 51, 52, 52, 60, 62, 62, 66, 70, 73, 75, "…", 1081, 1082, 1083, 1085, 1146], "ζ = 1/2*": [12, 24, 25, 27, 34, 43, 52, 54, 65, 67, 69, 70, 73, 73, 74, "…", 1070, 1073, 1077, 1110, 1111], "ζ = 3/4*": [-11, 19, 34, 38, 38, 45, 50, 58, 60, 61, 61, 69, 71, 74, 77, "…", 1078, 1078, 1080, 1093, 1140], "ζ = 1": [-8, -8, 21, 35, 38, 42, 45, 48, 54, 55, 56, 60, 71, 72, 78, "…", 1076, 1081, 1085, 1106, 1153]}, "(0, ζ, 0)": {"ζ = 0": [0, 0, 0, 30, 33, 37, 40, 44, 51, 52, 60, 62, 62, 70, 73, 73, 77, "…", 1081, 1083, 1085, 1134, 1146], "ζ = 1/2*": [16, 27, 37, 37, 43, 44, 49, 50, 56, 56, 60, 64, 67, 67, 67, "…", 1076, 1080, 1092, 1128, 1145], "ζ = 1": [-8, -8, 21, 35, 38, 42, 45, 48, 54, 55, 56, 60, 71, 72, 78, "…", 1076, 1081, 1085, 1106, 1153]}, "(0, 0, ζ)": {"ζ = 0": [0, 0, 0, 27, 33, 37, 40, 44, 51, 52, 60, 62, 62, 66, 73, 73, 74, "…", 1081, 1081, 1085, 1106, 1146], "ζ = 1/2*": [10, 12, 18, 21, 39, 40, 45, 47, 52, 52, 57, 58, 65, 72, 74, "…", 1079, 1081, 1085, 1106, 1150], "ζ = 1": [-8, -8, 21, 35, 38, 42, 45, 48, 54, 55, 56, 60, 71, 72, 78, "…", 1076, 1081, 1085, 1106, 1153]}}, "density_of_states": {"bin_width_cm-1": 100, "percent_of_modes": [16, 21, 15, 17, 3, 6, 3, 0, 7, 6, 6, 1], "percent_imaginary": "<0.1"}, "mean_frequency_cm-1": null, "zero_point_energy_meV_per_atom": null, "vibrational_entropy_J_per_K_mol_atoms": null, "isochoric_heat_capacity_J_per_K_mol_atoms": null}, "structure": {"cell": {"a": 6.885, "b": 12.09, "c": 17.962}, "sites": [["Na", "16f", 0.0068, 0.0512, 0.1544], ["Dy", "8d", 0.25, 0.3212, 0], ["W", "8e", 0, 0.25, 0.3215], ["P", "8d", 0.25, 0.0684, 0], ["O", "16f", 0.0393, 0.1295, 0.7677], ["O", "16f", 0.0749, 0.1476, 0.0071], ["O", "16f", 0.21, 0.227, 0.3784], ["O", "16f", 0.2393, 0.0074, 0.5684]], "relaxed_in": "r²SCAN", "starting_structure": "a calculated one from the Materials Project"}, "ground_state": {"method": "r²SCAN", "program": "our DFT code", "energy_above_hull_meV_per_atom": 24, "magnetic_order_without_4f_moments": "none"}, "notes_on_the_results": {"notes": ["The force constants are from frozen waves at 5 distinct wavevectors, on a superlattice that is at least 13 Å across. One more wave was calculated, where the interpolation was imaginary.", "It isn't settled whether any mode is imaginary. The lowest calculated mode is 12i cm⁻¹ at q = (1/3, 0, 1). That mode's stiffness is within the calculation's noise of zero. It has 43% of its kinetic energy on W, 30% on Na and 20% on O. Na moves furthest.", "The optical frequencies at Γ are without the shift of the longitudinal modes, which takes none above the highest.", "The sums over the modes don't count as values, since they need every mode to be real, which is in doubt. With every imaginary mode taken as a real one of the same size, the sums over the zone give a mean frequency of 392 cm⁻¹, a zero-point energy of 72.9 meV per atom, and at 298 K an entropy of 23.2 and a heat capacity of 18.3 J/(K·mol of atoms). The lowest gap in the spectrum runs from 416 to 471 cm⁻¹.", "The dispersion's lines are in the reciprocal axes of the conventional cell, and run from Γ up to the wave that doubles the primitive cell. A point with * is interpolated, which is least sure for the lowest branches, and can make a real mode imaginary. At ζ = 0 the longitudinal modes have their shift for that direction. Here the interpolation may well make the lowest modes too soft. Only the lowest and the highest modes are listed, and … stands for the rest."]}, "run_times": {"this_property": ["Our DFT code, r²SCAN single point, 223 runs: from 15 s (52 atoms, 24 k-points) to 2.1 min (156 atoms, 8 k-points) on 16 vCPUs, summing to 3.8 h.", "Our DFT code, r²SCAN DFPT permittivity and Born charges with their ground state (52 atoms, 16 k-points): 10 min on 16 vCPUs (Intel Xeon).", "phonopy, phonon spectrum and thermal properties from given force constants (52 atoms): 15 s on 4 vCPUs (AMD EPYC).", "phonopy, phonon density of states from given force constants (52 atoms): 5 s on 4 vCPUs (AMD EPYC).", "phonopy, phonon dispersion from given force constants (52 atoms): 2 s on 4 vCPUs (AMD EPYC).", "Together these used 64 vCPU-hours."]}}